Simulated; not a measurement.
{"formula": "ZnNi2O4", "space_group": "I4_1/a", "property": "surface energy and work function", "of": {"face": "(1 1 0)", "terminations": ["Zn, with O at 0.84 Å beneath it as cut", "O, with Ni2O2 at 0.19 Å beneath it as cut"]}, "method": {"name": "r²SCAN on a slab", "program": "dft", "known_error": "In our r²SCAN tests on four faces of Fe and Ni, work functions were 0.25 to 1.0 eV too low, and Fe's mean surface energy matched measurement; other magnets' are untested."}, "notes": ["The slab was started in the crystal's magnetic order, and no other was tried at the face.", "The surface stress is rough: in our test on one face of a metal, it went from 0.8 to 1.9 N/m with the mesh and the thickness.", "The moments are sizes, for each element's outermost atoms, however deep those lie. Each is within a sphere whose radius is about 0.4 of its atom's shortest bond, so a change in that bond at the face changes the value by that alone.", "The cut breaks 12.1 Ni–O (1.88 to 2.08 Å) and 6.0 Zn–O (1.95 Å) bonds per nm², for the two new faces together.", "The slab's two sides differ, so its energy and stress are their means, and any pair of numbers is in the order of the terminations.", "The slab's atoms weren't shaken in DFT, so any distortion that orders the orbitals at the face may have been missed. In our tests with a U on six faces whose ions have a choice of orbitals, shaking lowered two surface energies, by 12 and 23%.", "The slab is bare and stoichiometric. A learned potential (PET-OMat) chose its cut and starting positions, from which r²SCAN relaxed it, with its middle held. A reconstruction may have been missed, and no other thickness was tried.", "The remaining notes are on the crystal's structure and ground state.", "r²SCAN can choose the wrong magnetic order, or give one to a crystal that really has none."], "caution": "Some of these results are doubtful; see the notes after them.", "structure": {"origin_choice": 2, "cell": {"a": 5.843, "c": 8.01}, "sites": [["Zn", "4a", 0, 0.25, 0.125], ["Ni", "8d", 0, 0, 0.5], ["O", "16f", 0.0228, 0.0231, 0.7349]], "relaxed_in": "r²SCAN", "starting_structure": "a calculated one from the Materials Project", "slab": {"atoms": 42, "thickness_A": 12.4, "surface_cell": {"a": 5.75, "b": 5.75, "gamma": 91.8}}}, "values": {"mean_surface_energy_J_per_m2": 1.18, "work_function_eV": [4.52, 6.07], "mean_tensile_surface_stress_averaged_over_directions_N_per_m": 1.3, "outer_atoms_move_out_from_slab_middle_A": [{"Zn": -0.61}, {"O": -0.13}], "moment_within_spheres_of_topmost_atoms_μB": [{"Ni": {"least": 0.8, "greatest": 1.55}}, {"Ni": 0.81}], "their_moment_within_spheres_in_the_crystal_μB": [{"Ni": 0.86}, {"Ni": 0.86}]}, "ground_state": {"method": "r²SCAN", "program": "dft", "energy_above_hull_meV_per_atom": 0, "magnetic_order": "ferromagnetic"}, "notes_on_the_results": {"notes": ["Relaxing forms new Zn–O bonds of 2.04 Å in place of severed ones.", "It moves Zn atoms by up to 1.2 Å, so the values are of a face that has rearranged, and may no longer end as it was cut.", "In r²SCAN+U (U = 2.4 eV on Ni) the crystal has a gap of 0.19 eV. Here it's relaxed and cut without the U, which our slabs keep only for closed shells, or for magnets with a clear gap. The slab's d or f electrons may still have settled in other orbitals than the crystal's, which isn't checked directly.", "Another cut of this face gives 1.21 J/m².", "The remaining notes are on the crystal's structure and ground state.", "The gap depends on the magnetic order: on the k-points of the final runs in r²SCAN, an order with opposed spins at +5.5 meV per Ni has a gap about 0.4 eV wider than the given order's.", "Without a U, the gap in r²SCAN of a compound with moments on an open d shell can be several times too narrow."]}, "run_times": {"this_property": ["The learned potential PET-OMat, first guess at the structure, which DFT may not use (14 atoms): 10 s on 4 vCPUs (AMD EPYC).", "The learned potential PET-OMat, screening and relaxations of candidate slabs, 4 runs: from 95 s (at most 194 atoms, 1 face) to 4.6 min (at most 96 atoms, 12 faces) on 16 vCPUs (AMD EPYC), summing to 11 min.", "r²SCAN relaxation in a fixed cell, 6 runs (spin-polarised, cell with vacuum): from 2.1 min (42 atoms, 49 k-points, 6 steps) to 18 min (84 atoms, 28 k-points, 14 steps) on 16 vCPUs (AMD EPYC), summing to 37 min.", "r²SCAN single point, 12 runs (spin-polarised): from 79 s (14 atoms, 1,400 k-points) to 7.8 min (84 atoms, 50 k-points, cell with vacuum) on 16 vCPUs (AMD EPYC), summing to 41 min.", "r²SCAN single point with band energies (84 atoms, 49 k-points, bands at 16 k-points, spin-polarised, cell with vacuum): 6.5 min on 16 vCPUs (AMD EPYC).", "Together these used 26 vCPU-hours.", "These runs were for 6 cuts of its faces together."]}}